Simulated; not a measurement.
{"formula": "Cs2W3O9(TeO3)", "space_group": "P6_3", "property": "the electronic and static permittivities, Born charges and optical vibrations at Γ", "method": {"name": "the dielectric response, starting from the crystal as relaxed in r²SCAN0", "program": "our DFT code", "run_in": "r²SCAN0", "by_quantity": ["birefringence: r²SCAN0, of the electrons alone, at long wavelengths; in size", "refractive index: r²SCAN0, of the electrons alone, at long wavelengths"], "in_general": "Perturbation theory gives the electronic permittivity and, except in most magnets, the Born charges. Where it can't take the ground state's functional, another stands in. Harmonic vibrations give the ions' part. Against measurements, r²SCAN's electronic permittivity was typically 5% off (HSE06's 2%), at worst 31% high or 66% low, and the top frequency 3%. Across 120 crystals, r²SCAN's static permittivity was typically 4% off below 20, and 21% above. Our DFT code gives the electrons' response and force constants. A repeat uses VASP. Our own scripts take slopes where runs give only forces or Berry phases, impose symmetry and sum rules, find the modes, and apply Gonze and Lee's formulas.", "caveats": ["Our DFT code calculated the response to a field and the vibrations at Γ by perturbation theory in r²SCAN0, for the relaxed crystal. The force constants come from a coarser k-mesh than usual, and are corrected by the change that r²SCAN shows between the two. The field's k-mesh was a little too coarse. So the response is corrected by two thirds of the change that r²SCAN shows from that mesh to a converged one, since HSE06's electronic permittivity changed by about that share in our tests.", "Those differ slightly, which adds to the error of any difference between the runs, and can by itself fail a check."]}, "values": {"electronic_permittivity": 3.68, "static_permittivity": 19.5, "refractive_index": 1.918, "birefringence": 0.126, "lowest_optical_vibration_at_Γ_in_cm⁻¹": 28, "highest_vibration_at_Γ_without_the_longitudinal_shift_in_cm⁻¹": 1021, "highest_vibration_at_Γ_with_the_longitudinal_shift_in_cm⁻¹": 1021}, "structure": {"cell": {"a": 7.29, "c": 12.524}, "sites": [["Cs", "2b", "1/3", "2/3", 0], ["Cs", "2b", "1/3", "2/3", 0.362], ["W", "6c", 0.1462, 0.3384, 0.6668], ["Te", "2a", 0, 0, 0.4325], ["O", "6c", 0.0899, 0.5482, 0.63], ["O", "6c", 0.1218, 0.2481, 0.1748], ["O", "6c", 0.1271, 0.8676, 0.5035], ["O", "6c", 0.1924, 0.387, 0.8015]], "relaxed_in": "r²SCAN0", "starting_structure": "a measured one from the Crystallography Open Database"}, "notes_on_the_results": {"notes": ["Our DFT code calculated the response to a field and the vibrations at Γ by perturbation theory in r²SCAN0, for the relaxed crystal. The force constants come from a coarser k-mesh than usual, and are corrected by the change that r²SCAN shows between the two. The field's k-mesh was a little too coarse. So the response is corrected by two thirds of the change that r²SCAN shows from that mesh to a converged one, since HSE06's electronic permittivity changed by about that share in our tests. Uncorrected, its mean is 3.62.", "Electronic permittivity ε∞, with the ions held: 3.84 in the plane of a and b and 3.36 along c, with a mean of 3.68. Well below the gap and above the vibrations, the mean gives a refractive index of 1.918, and the birefringence is 0.126, with the lower index for a field along c.", "Born charges in e, as means over directions, with their range over an element's sites: Cs +1.41 to +1.48, W +7.36, Te +3.58, O −2.88 to −1.83.", "Static permittivity, with the ions free and the cell held: 24.6 in the plane of a and b and 9.36 along c, with a mean of 19.5. Of the 15.8 that the ions add to the mean, 2.81 comes from the vibration at 185 cm⁻¹ (kinetic energy 61% O and 35% W), 2.36 from that at 99 cm⁻¹ (45% W, 34% Te and 17% O) and 2.31 from that at 145 cm⁻¹ (51% W, 37% O and 12% Te). The lowest vibration that adds 0.1 or more is at 46 cm⁻¹ (88% Cs), and adds 0.87. The polar vibrations' mean frequency, weighted by what each adds and taken over inverse squares, is 108 cm⁻¹.", "Optical vibrations at Γ, without the longitudinal shift, run from 28 to 1021 cm⁻¹, and number 105. The lowest one's kinetic energy is 46% Cs, 35% W and 13% O, and the highest one's 98% O. With the field that a long polar wave brings, the polar vibrations reach 1020 cm⁻¹ at most, so the highest frequency is still the 1021 of one that isn't polar."]}, "run_times": {"this_calculation": ["Our DFT code, r²SCAN0 DFPT Γ-point phonons with their ground state (36 atoms, 18 k-points): 96 min on 32 vCPUs (AMD EPYC).", "Our DFT code, r²SCAN DFPT Γ-point phonons with their ground state, 2 runs (36 atoms): 79 s (18 k-points) and 2.2 min (32 k-points) on 16 vCPUs (AMD EPYC).", "Our DFT code, r²SCAN0 single point (36 atoms, 2×2×2 k-mesh): 71 s on 16 vCPUs (Intel Xeon).", "Our DFT code, r²SCAN0 DFPT permittivity and Born charges with their ground state (36 atoms, 2×2×2 k-mesh): 11 min on 32 vCPUs (AMD EPYC).", "Our DFT code, r²SCAN DFPT permittivity and Born charges with their ground state (36 atoms, 2×2×2 k-mesh): 1.9 min on 16 vCPUs (AMD EPYC).", "Our DFT code, r²SCAN DFPT permittivity and Born charges with their ground state (36 atoms, 32 k-points, 32-point k-mesh for the density and further k-points of its own for the field's response): 63 s on 16 vCPUs (AMD EPYC).", "Together these used 60 vCPU-hours."]}}